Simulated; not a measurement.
{"series": "SiHCl3* → SiCl3* + H* on tetragonal MoSi₂(112)", "what_changes": "the layer that covers the face", "about": "These values are gathered from the members' own records, and the series may have further members that aren't given here. A pair of members is compared in the methods that have both. The methods disagree on it if two put it in opposite orders, each by more than any stated margin, and it's otherwise too close to tell if one is within that margin. Signs are counted likewise. A percentage is null where the mean size is within the margin. Agreement between methods doesn't show that they're right.", "quantities": [{"quantity": "the top above the free molecule, in eV", "methods_and_checks": ["Plane-wave PAW DFT. rev-vdW-DF2 made the structures and vibrations, from starts that learned potentials proposed, and r²SCAN+rVV10, optB88-vdW and RPBE are single points on those structures. optB88-vdW is close kin to rev-vdW-DF2, so their agreement shows little. RPBE has no dispersion, so it binds large fragments too weakly, to the slab and to each other. A star marks what is adsorbed. Energies are electronic, with no zero-point energy unless they say so. PET-MAD ran with D3 dispersion. A covered cell keeps its whole layer, and no barrier to getting through that is counted. Against 15 barriers of small molecules on Ru, Rh, Ir and NiAl, derived from measurements (three are those of functionals that match molecular beams, one of them RPBE), the mean absolute error was 0.41 eV (46% of the mean size) in rev-vdW-DF2, 0.50 (55%) in r²SCAN+rVV10, 0.35 (39%) in optB88-vdW and 0.16 (18%) in RPBE. On average rev-vdW-DF2 put the 7 from the gas 0.56 eV (77%) too low, the 5 splittings on the surface 0.29 eV (31%) too low and the 3 recombinations 0.28 eV (22%) too high. In rev-vdW-DF2, 29 differences between them of over 0.2 eV (0.87 on average) were 58% off, and 86% had the right sign. So rev-vdW-DF2 missed our pass mark (0.2 eV and 25%, with differences under 50% off and 85% right in sign). RPBE met it. Trends between faces are barely tested. No measured case had a halogen, a precursor or a large ligand, or was on Mo or a silicide. That check is of clean faces. Among spectators only two values were checked, water's binding among O on Ru and CO's barrier to burning among O on Rh (with 0.44 of a layer, against the measured 0.5), and the mean absolute error was 0.18 eV (20% of the mean size) in rev-vdW-DF2, 0.33 (37%) in r²SCAN+rVV10, 0.18 (21%) in optB88-vdW and 0.27 (30%) in RPBE. These are too few for a pass."], "members": [{"member": "none", "rev-vdW-DF2": 0.1, "r²SCAN+rVV10": 0.18, "optB88-vdW": 0.05, "RPBE": 0.9}, {"member": "C6H6*, 3 in the cell, or 1.8 a nm² (C6H6 is benzene, C6H6)", "note": "On the lowest proposed path DFT couldn't converge this step's saddle, so the barrier is only an estimate, which may be too high or too low. Its own record lists doubts.", "rev-vdW-DF2": -0.11, "r²SCAN+rVV10": -0.02, "optB88-vdW": -0.21, "RPBE": 1.0}, {"member": "I*, 7 in the cell, or 5.6 a nm²", "note": "Its own record lists doubts. ", "r²SCAN+rVV10": 1.88, "optB88-vdW": 1.8, "RPBE": 3.71}, {"member": "Br*, 8 in the cell, or 6.5 a nm²", "note": "Its own record lists doubts. ", "r²SCAN+rVV10": 1.17, "optB88-vdW": 1.24, "RPBE": 2.85}, {"member": "CO*, 10 in the cell, or 8.1 a nm²", "note": "On the lowest proposed path DFT couldn't converge this step's saddle, so the barrier is only an estimate, which may be too high or too low. Its own record lists doubts. ", "r²SCAN+rVV10": 0.38, "optB88-vdW": 0.18, "RPBE": 0.95}, {"member": "Cl*, 10 in the cell, or 8.1 a nm²", "note": "Its own record lists doubts. ", "rev-vdW-DF2": 1.91, "r²SCAN+rVV10": 2.06, "optB88-vdW": 1.95, "RPBE": 3.63}, {"member": "O*, 15 in the cell, or 12.1 a nm²", "note": "On the lowest proposed path DFT couldn't converge this step's saddle, so the barrier is only an estimate, which may be too high or too low. Its own record lists doubts. ", "rev-vdW-DF2": 0.41, "r²SCAN+rVV10": 0.37, "optB88-vdW": 0.29, "RPBE": 1.6}, {"member": "F*, 18 in the cell, or 14.5 a nm²", "note": "Its own record lists doubts. ", "rev-vdW-DF2": 1.25, "r²SCAN+rVV10": 1.17, "optB88-vdW": 1.09, "RPBE": 2.61}, {"member": "F*, 21 in the cell, or 16.9 a nm²", "note": "Its own record lists doubts. ", "rev-vdW-DF2": 3.05, "r²SCAN+rVV10": 3.29, "optB88-vdW": 2.8, "RPBE": 4.36}, {"member": "Si*, 21 in the cell, or 16.9 a nm²", "note": "Its own record lists doubts. ", "rev-vdW-DF2": -0.09, "r²SCAN+rVV10": 0.04, "optB88-vdW": -0.18, "RPBE": 0.85}]}]}